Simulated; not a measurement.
{"formula": "Ca2Ni4PdAs3", "space_group": "P-4m2", "property": "relaxed structure and formation energy", "method": {"name": "r²SCAN", "program": "dft", "known_error": "On compounds other than oxides and halides in our tests, it missed measured formation enthalpies by 0.06 eV per atom and volumes by 1.6% on average. Its competing phases and elements may have used any of our builds. Put on one zero, their energies agreed within 0.13 meV per atom in nine of ten, but about one magnetic run in fifty ended in another state."}, "notes": ["A learned potential took the relaxation's first steps, and DFT finished it. No distortion of lower symmetry was looked for, except any that an order of spins or orbitals brings, so the crystal may be unstable against one.", "The hull is built from a list of measured and predicted phases of these elements, in the same method. Most of those were relaxed by a learned potential and then loosely by DFT, which in a few left the potential's cell as it was.", "In our tests the cohesive energies of 22 transition metals missed by 0.4 eV per atom on average, and a compound carries its elements' errors in proportion.", "The states at the Fermi level are averaged over about 0.1 eV.", "A label such as Ni1 counts that element's sites, in the structure's order.", "Our list of phases has no other structure of this formula, so none was compared."], "values": {"formation_energy_eV_per_atom": -0.64, "energy_above_hull_meV_per_atom": 61, "cohesive_energy_eV_per_atom": 4.19, "band_gap_eV": 0.0, "states_at_fermi_level_per_eV_per_atom": 0.68, "unenhanced_sommerfeld_coefficient_mJ_per_K2_per_mol_of_atoms": 1.6, "density_g_per_cm3": 6.68, "volume_Å3_per_atom": 16.07, "magnetic_order": "none", "dimensions_of_bonding": 3, "is_polar": false, "nearest_neighbours_Å": {"Ni–As": 2.28, "Ni–Pd": 2.44, "Ca–Ni": 3.07}, "neighbours": {"Ca": "8 Ni (4 at 3.07 and 4 at 3.18 Å), 6 As (4 at 3.11 and 2 at 3.17 Å) and 2 Pd at 3.17 Å [CaAs₆ trigonal prism; 1 more As at 3.70 Å]", "Ni1 and Ni2": "4 As at 2.39 Å, 4 Ni at 2.87 Å and 4 Ca at 3.18 Å [NiAs₄ tetrahedron, angles 106 to 117°]", "Ni3": "3 As (1 at 2.28 and 2 at 2.44 Å), 2 Pd at 2.44 Å and 4 Ca at 3.07 Å", "Pd": "4 Ni at 2.44 Å, 4 As at 2.87 Å and 4 Ca at 3.17 Å", "As1": "4 Ni at 2.44 Å, 4 Pd at 2.87 Å and 4 Ca at 3.17 Å [distorted AsNi₄Pd₄Ca₄ cuboctahedron]", "As2": "5 Ni (1 at 2.28 and 4 at 2.39 Å) and 4 Ca at 3.11 Å"}, "lowest_mixture_of_other_formulas": [{"formula": "Ca2Ni7As4", "space_group": "Pmn2_1", "share_of_atoms": 0.65, "formation_energy_eV_per_atom": -0.59, "structure_is_by_analogy": true}, {"formula": "CaPdAs", "space_group": "P-6m2", "share_of_atoms": 0.3, "formation_energy_eV_per_atom": -1.058, "structure_is_by_analogy": true}, {"formula": "Ni", "share_of_atoms": 0.05}], "energy_above_that_mixture_meV_per_atom": 61}, "structure": {"cell": {"a": 4.057, "c": 9.765}, "sites": [["Ca", "2g", 0, 0.5, 0.2505], ["Ni", "1a", 0, 0, 0], ["Ni", "1b", 0.5, 0.5, 0], ["Ni", "2g", 0, 0.5, 0.6383], ["Pd", "1c", 0.5, 0.5, 0.5], ["As", "1d", 0, 0, 0.5], ["As", "2g", 0, 0.5, 0.8715]], "relaxed_in": "r²SCAN", "before_relaxation": {"source": "a calculated one from the Alexandria database", "space_group": "P-4m2", "cell": {"a": 4.084, "c": 9.917}, "sites": [["Ca", "2g", 0, 0.5, 0.2508], ["Ni", "1a", 0, 0, 0], ["Ni", "1b", 0.5, 0.5, 0], ["Ni", "2g", 0, 0.5, 0.6413], ["Pd", "1c", 0.5, 0.5, 0.5], ["As", "1d", 0, 0, 0.5], ["As", "2g", 0, 0.5, 0.8725]]}}, "notes_on_the_results": {"notes": ["Through its 6 As, Ca shares faces with 2 Ca, edges with 2 Ca, 9 Ni and 2 Pd, and corners with 8 Ca (Ca–As–Ca 126 to 135°), 10 Ni and 4 Pd. Through their 4 As, Ni1 and Ni2 each share edges with 4 Ca and 4 Ni, and corners with 8 Ca and 8 Ni (Ni–As–Ni 117 to 122°). Through its 3 As, Ni3 shares edges with 5 Ca and 2 Pd, and corners with 2 Ca, 10 Ni (Ni–As–Ni 108 to 122°) and 4 Pd. Through its 4 As, Pd shares edges with 4 Ca, 4 Ni and 4 Pd, and corners with 8 Ca, 8 Ni and 4 Pd (Pd–As–Pd 180°).", "The formation energy is relative to fcc Ca, ferromagnetic fcc Ni, fcc Pd (ferromagnetic in r²SCAN, unlike the real metal; the moments lower that metal by about 10 meV per Pd atom) and black As (not its usual form).", "No lower state came from starting with parallel or opposed spins."]}, "run_times": {"relaxation_and_ground_state": ["The learned potential PET-OMat, first guess at the structure, which DFT may not use (10 atoms): 10 s on 4 vCPUs (AMD EPYC).", "r²SCAN single point, 12 runs: from 10 s (10 atoms, 196 k-points, light settings) to 53 s (20 atoms, 98 k-points, spin-polarised, light settings) on 4 vCPUs, summing to 5.0 min.", "r²SCAN single point (20 atoms, 108 k-points, spin-polarised, light settings): 29 s on 16 vCPUs (AMD EPYC).", "r²SCAN relaxation, 2 runs (10 atoms, 5 steps): 12 s (256 k-points) and 18 s (576 k-points) on 16 vCPUs (AMD EPYC).", "r²SCAN single point with band energies (10 atoms, 294 k-points, bands at 148 k-points): 16 s on 16 vCPUs (AMD EPYC).", "Together these used 41 vCPU-minutes."]}}